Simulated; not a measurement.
{"formula": "Cd(H2PO2)2", "space_group": "C2/c", "property": "one free layer's structure and bands, and the energy to peel it off the crystal", "method": {"name": "r²SCAN+rVV10, with HSE06 for the gap that is marked so", "program": "dft", "known_error": "In our tests its exfoliation energies lay within the wide scatter of measurements for three crystals and 35% under the one measurement for a fourth, the gaps of 11 monolayers were on average a fifth narrower than tunnelling spectra give on a substrate (which itself narrows them), and the ionisation energies of three dichalcogenides were within 0.15 eV of the usual values on a substrate, so that with the narrow gaps their affinities came out 0.4 to 0.6 eV too large, while wide-gap BN's ionisation energy was 1.5 eV too small. Those tests were all without HSE06."}, "notes": ["Here k is in the reciprocal vectors of the layer's cell.", "The layer's values leave out spin–orbit coupling.", "The shortest contact between the crystal's layers is H–H.", "The layer was relaxed with about 14 Å of vacuum between its images, keeping its symmetry, and wasn't tested for distortions or unstable vibrations. Its cell is converged to about 0.3% by its stress, with any steps made between relaxations in fixed cells.", "The space group and the ground state are the bulk crystal's, as are the sizes of the errors in the later notes, though their warnings about the method hold for the layer too.", "The remaining notes are on the crystal's structure and ground state.", "The gap in r²SCAN+rVV10 is typically 20 to 30% too narrow, by our tests."], "caution": "Some of these results are doubtful; see the notes after them.", "structure": {"free_layer": {"layer_group_in_its_standard_setting": "p2/b11", "cell": {"a": 5.465, "b": 6.373, "gamma": 90.0}, "columns": ["element", "x", "y", "height_Å"], "atoms": [["Cd", 0.3245, 0.25, 0.0], ["Cd", 0.6754, 0.75, 0.0], ["H", 0.1958, 0.9817, -3.238], ["H", 0.8042, 0.4816, -3.238], ["H", 0.2816, 0.6562, -2.59], ["H", 0.7184, 0.1562, -2.59], ["H", 0.2816, 0.8438, 2.59], ["H", 0.7184, 0.3438, 2.59], ["H", 0.1958, 0.5184, 3.238], ["H", 0.8042, 0.0184, 3.238], ["P", 0.1876, 0.848, -2.115], ["P", 0.8124, 0.348, -2.115], ["P", 0.1876, 0.652, 2.115], ["P", 0.8124, 0.152, 2.115], ["O", 0.075, 0.3216, -1.701], ["O", 0.925, 0.8216, -1.701], ["O", 0.3677, 0.9307, -1.079], ["O", 0.6323, 0.4307, -1.079], ["O", 0.3677, 0.5693, 1.079], ["O", 0.6323, 0.0693, 1.079], ["O", 0.075, 0.1784, 1.701], ["O", 0.925, 0.6784, 1.701]], "relaxed_in": "r²SCAN+rVV10"}, "bulk_crystal": {"cell": {"a": 15.118, "b": 5.468, "c": 6.397, "beta": 103.09}, "sites": [["Cd", "4e", 0, 0.1759, 0.25], ["H", "8f", 0.1706, 0.2114, 0.9423], ["H", "8f", 0.2215, 0.3005, 0.6512], ["P", "8f", 0.1427, 0.3095, 0.734], ["O", "8f", 0.0727, 0.1322, 0.6077], ["O", "8f", 0.1153, 0.4272, 0.246]], "relaxed_in": "r²SCAN+rVV10", "starting_structure": "a measured one from the Crystallography Open Database"}}, "values": {"exfoliation_energy_meV_per_Å2": 14.2, "exfoliation_energy_meV_per_atom": 23, "layer_band_gap_eV": 5.26, "layer_gap_is_direct": false, "layer_least_direct_gap_eV": 5.43, "layer_valence_top_at": "a point near k = (0.5, 0.42)", "layer_conduction_bottom_at": "Γ", "layer_band_gap_hse06_eV": 6.16, "layer_ionisation_energy_eV": 6.37, "layer_electron_affinity_eV": 1.11, "layer_magnetic_order": "none", "layer_thickness_between_outermost_nuclei_Å": 6.48, "layer_strain_when_freed_percent": {"least": -0.4, "greatest": 0.0}, "layer_spacing_in_the_crystal_Å": 7.36, "shortest_contact_between_layers_Å": 2.35}, "ground_state": {"method": "r²SCAN+rVV10", "program": "dft", "energy_above_hull_meV_per_atom": 50, "magnetic_order": "none"}, "notes_on_the_results": {"notes": ["Where the edges lie is less sure than the gap, since other valleys may come close.", "In HSE06, by the DFT code, at the same positions and without spin–orbit coupling, the layer's gap is 6.16 eV, indirect by 0.19 eV. The crystal's gap in HSE06 is 6.36 eV.", "The lowest empty level lies so near the vacuum's that it may be a diffuse state, which spreads out from the layer's faces. Its depth, and so the gap and the affinity, can depend much on the functional."]}, "run_times": {"this_property": ["r²SCAN+rVV10 single point, 10 runs (22 atoms, 80 k-points): 6 to 10 s each on 16 vCPUs, summing to 79 s.", "r²SCAN+rVV10 single point, 2 runs (22 atoms, 20 k-points, cell with vacuum): 14 to 15 s each on 4 vCPUs (AMD EPYC).", "r²SCAN+rVV10 relaxation in a fixed cell, 7 runs (22 atoms): from 9 s (20 k-points, cell with vacuum, 5 steps) to 18 s (80 k-points, 7 steps) on 16 vCPUs (AMD EPYC), summing to 94 s.", "r²SCAN+rVV10 single point with band energies, 2 runs (22 atoms, 20 k-points, cell with vacuum): 13 s (bands at 20 k-points) and 19 s (bands at 59 k-points) on 16 vCPUs (AMD EPYC).", "HSE06 single point with band energies (22 atoms, 12 k-points, bands at 1 k-point, cell with vacuum): 18 s on 32 vCPUs (AMD EPYC).", "HSE06 single point with band energies (22 atoms, 30 k-points, bands at 5 k-points): 27 s on 16 vCPUs (Intel Xeon).", "Together these used 73 vCPU-minutes."]}}